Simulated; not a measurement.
{"formula": "TaNi4Ga", "space_group": "C2/m", "property": "electric field gradients and quadrupole couplings", "method": {"name": "r²SCAN", "program": "our DFT code", "known_error": "In our tests on 74 crystals, 83 quadrupole couplings of various elements lay typically 10% from the measured ones, and within 25% four times in five, though small ones can be far off."}, "notes": ["The gradients are for atoms at rest. Vzz is the tensor's principal value of largest size. A coupling is the size of eQVzz/h, for the isotope's tabulated quadrupole moment Q (Stone, IAEA, INDC(NDS)-0833, 2021). A site's number counts its element's sites in the structure's order.", "Spin–orbit coupling is left out, which can move the gradients at and beside Ta. In our tests it moved some heavy elements' by next to nothing, and Bi's in Bi₂Se₃ by over half."], "caution": "Some of these results are doubtful; see the notes after them.", "structure": {"cell": {"a": 4.371, "b": 7.817, "c": 4.371, "beta": 103.8}, "sites": [["Ta", "2a", 0, 0, 0], ["Ni", "4g", 0, 0.3338, 0], ["Ni", "4h", 0, 0.1682, 0.5], ["Ga", "2d", 0, 0.5, 0.5]], "relaxed_in": "r²SCAN", "starting_structure": "a calculated one from the Alexandria database"}, "values": {"sites": {"Ta": {"Vzz_1e21_V_per_m2": -10.2, "asymmetry": 0.29, "isotope": "181Ta", "quadrupole_coupling_size_MHz": 783, "highest_NQR_line_MHz": 166}, "Ni1": {"Vzz_1e21_V_per_m2": -1.73, "asymmetry": 0.46, "isotope": "61Ni", "quadrupole_coupling_size_MHz": 6.77, "highest_NQR_line_MHz": 3.5}, "Ni2": {"Vzz_1e21_V_per_m2": 1.92, "asymmetry": 0.18, "isotope": "61Ni", "quadrupole_coupling_size_MHz": 7.51, "highest_NQR_line_MHz": 3.77}, "Ga": {"Vzz_1e21_V_per_m2": -3.05, "asymmetry": 0.18, "Vzz_axis": "towards a neighbouring Ta", "isotope": "69Ga", "quadrupole_coupling_size_MHz": 12.6, "highest_NQR_line_MHz": 6.35}}}, "ground_state": {"method": "r²SCAN", "program": "our DFT code", "energy_above_hull_meV_per_atom": 84, "magnetic_order": "none"}, "notes_on_the_results": {"notes": ["By Löwdin's projections, Ga's p orbital along the axis of Vzz holds 0.95 electrons, and the two across it 0.94 each on average. These counts move charge from anions to cations, so they compare only between sites with like neighbours, and to about 0.03 electron. In our tests an imbalance of under 0.2 electron followed the gradient poorly.", "The gradient at Ni1 and Ni2 is less sure than the known error says. In our repeats of gradients over 0.3 × 10²¹ V/m² that passed our other checks, our DFT code's and VASP's sizes differed by over a quarter at 17 of 48 sites of Ni and 12 of 44 of Ir, against 4% of all others.", "At Ta, Ni1 and Ni2, a coarser mesh of k-points may change the gradient by up to a quarter, or by 0.04 × 10²¹ V/m² where it is small."]}, "run_times": {"this_property": ["Our DFT code, r²SCAN single point with electric field gradients, 2 runs (6 atoms): 26 s (2,560 k-points) and 69 s (5,400 k-points) on 16 vCPUs (Intel Xeon).", "Our DFT code, r²SCAN single point (6 atoms, 1,215 k-points): 80 s on 4 vCPUs (Intel Xeon).", "Together these used 31 vCPU-minutes."]}}